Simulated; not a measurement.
{"formula": "MgPdRh2O6", "space_group": "Cmmm", "property": "magnetic ground state among collinear orders", "method": {"name": "r²SCAN", "program": "dft", "known_error": "On oxides and halides that come out as metals without a U in our tests, it told rightly whether a magnet has a net moment or is an antiferromagnet in 25 of 44, and gave moments to 32 of 38 that have no magnetic order. Its competing phases and elements may have used any of our builds. Put on one zero, their energies agreed within 0.13 meV per atom in nine of ten, but about one magnetic run in fifty ended in another state."}, "notes": ["The moments are spins alone, and a site's is that within a sphere whose radius is about 0.4 of its atom's shortest bond. That holds only a third to three quarters of a 4d or 5d ion's spin.", "A label such as O1 counts that element's sites, in the structure's order.", "Without a U, r²SCAN can turn an insulating oxide or halide with moments into a metal.", "r²SCAN can give a metal moments that are too large, or that the real one lacks, and can choose the wrong order."], "caution": "Some of these results are doubtful; see the notes after them.", "structure": {"cell": {"a": 7.107, "b": 9.916, "c": 3.11}, "sites": [["Mg", "2a", 0, 0, 0], ["Pd", "2b", 0.5, 0, 0], ["Rh", "4f", 0.25, 0.25, 0.5], ["O", "4j", 0, 0.1523, 0.5], ["O", "8p", 0.2018, 0.3683, 0]], "relaxed_in": "r²SCAN", "starting_structure": "a calculated one from the Open Quantum Materials Database"}, "values": {"magnetic_order": "ferromagnetic", "kind_of_order_is_decided_in_this_method": true, "net_moment_μB_per_formula_unit": 1.65, "magnetisation_T": 0.18, "site_moments_μB": {"Rh": 0.42, "O1": 0.11, "O2": 0.08}, "spin_polarisation_at_fermi_level_percent": -77, "list_of_orders": [{"order": "parallel spins", "energy_meV_per_magnetic_atom": 0}, {"order": "spins opposed in none of the Rh–Rh pairs at 3.11 Å, none at 3.55 Å and all at 4.96 Å", "energy_meV_per_magnetic_atom": 13.9}, {"order": "spins opposed in none of the Rh–Rh pairs at 3.11 Å, half at 3.55 Å and half at 4.96 Å", "energy_meV_per_magnetic_atom": 19.6}, {"order": "spins opposed in half of the Rh–Rh pairs at 3.11 Å, none at 3.55 Å and none at 4.96 Å", "energy_meV_per_magnetic_atom": 28}, {"order": "spins opposed in all of the Rh–Rh pairs at 3.11 Å, none at 3.55 Å and all at 4.96 Å", "energy_meV_per_magnetic_atom": 49}]}, "ground_state": {"method": "r²SCAN", "program": "dft", "energy_above_hull_meV_per_atom": 60}, "notes_on_the_results": {"notes": ["By their coarse meshes of k-points, the list's energies can be several meV off.", "The polarisation is averaged over about 0.1 eV, and is negative since it favours the minority spin.", "This is the lowest state found from 12 collinear starts. The list's distances and energies, per Rh, are from rougher runs with fewer k-points, on the structure relaxed from parallel spins. With the two compared states relaxed and with the full k-points, the best other state lies 14.8 meV per Rh higher. The list leaves out further states, from +42 up.", "The ground state leaves out spin–orbit coupling, which is strong on Rh, and can change or remove the moments, and with them the order and any gap."]}}